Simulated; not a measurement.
{"formula": "Cd2Mn3O8", "space_group": "C2/m", "property": "dielectric response", "method": {"name": "r²SCAN+U (U = 1.7 eV on Mn) finite displacements for the vibrations and the Born charges, by forces and Berry phases, and HSE06 perturbation theory for the electronic permittivity, at 0 K, in its magnetic order", "program": "dft", "known_error": "In our tests of this method on magnetic insulators in which HSE06 gave a value, most of them with a U, the electronic permittivity was typically 5% from the measured one (12 crystals, whose mean errors reached 10%), and the static one typically 7% (15, many measured at room temperature, whose mean errors reached 21%)."}, "notes": ["Perturbation theory here doesn't take r²SCAN with spin, so the electronic permittivity is HSE06's, on the same structure.", "The indices and the reflectance, at normal incidence, hold well below the gap and above the vibrations, and the polarisability is by Clausius and Mossotti's relation. A single permittivity is a mean over directions, and the single index and the reflectance follow from the mean electronic permittivity. The principal indices are listed lowest first, and the birefringence is their spread.", "Tensors have x along a and y in the plane of a and b, and a Born tensor is that of the atom at its site's listed position, with a row for each direction of the field. An element's sites are numbered in the structure's order.", "The listed frequencies are harmonic, at Γ and transverse, with each degenerate set given once. Stability away from Γ wasn't calculated.", "The remaining notes are on the crystal's structure and ground state.", "In our tests on oxides, the gap in r²SCAN with a U missed measured ones by 0.5 eV on average, and was about as often too wide as too narrow.", "r²SCAN+U can choose the wrong magnetic order, or give one to a crystal that really has none."], "caution": "The crystal's structure or ground state is in some doubt; see the notes after the results.", "values": {"static_permittivity": 13.2, "electronic_permittivity": 5.57, "ionic_permittivity": 7.6, "refractive_index": 2.36, "principal_refractive_indices": [2.112, 2.466, 2.483], "birefringence": 0.371, "reflectance_below_the_gap": 0.164, "electronic_polarisability_Å3_per_formula_unit": 21.1, "static_permittivity_tensor": [[9.78, 0, -1.52], [0, 15.5, 0], [-1.52, 0, 14.2]], "electronic_permittivity_tensor": [[4.6, 0, -0.45], [0, 6.16, 0], [-0.45, 0, 5.95]], "born_charges_e": [{"site": "Cd", "mean": 2.66, "tensor": [[3.34, 0, 0.3], [0, 2.22, 0], [0.45, 0, 2.43]]}, {"site": "Mn1", "mean": 3.98, "tensor": [[3.1, 0, -1.94], [0, 3.78, 0], [-2.48, 0, 5.06]]}, {"site": "Mn2", "mean": 3.92, "tensor": [[1.66, 0, -0.19], [0, 5.71, 0], [-0.13, 0, 4.4]]}, {"site": "O1", "mean": -2.24, "tensor": [[-1.26, 0, 0.26], [0, -2.72, 0], [0.18, 0, -2.74]]}, {"site": "O2", "mean": -2.04, "tensor": [[-1.74, 0, 0.42], [0, -3.32, 0], [0.56, 0, -1.06]]}, {"site": "O3", "mean": -2.15, "tensor": [[-1.77, -0.57, 0.09], [-0.74, -1.88, 0.34], [0.09, 0.43, -2.78]]}], "infrared_active_frequencies_cm-1": [141, 154, 191, 239, 291, 338, 339, 383, 421, 435, 447, 499, 511, 565, 574, 607, 612, 649], "permittivity_that_each_adds": [0.36, 0.4, 0.98, 0.25, 0.31, 0.1, 0.07, 0.58, 1.41, 0.6, 0.22, 0.87, 0.81, 0.08, 0.26, 0.04, 0.01, 0.27], "other_optical_frequencies_cm-1": [130, 130, 139, 221, 272, 289, 305, 412, 414, 442, 484, 492, 509, 549, 587, 595, 648, 692], "highest_polar_longitudinal_frequency_cm-1": 718}, "structure": {"cell": {"a": 10.789, "b": 5.817, "c": 4.944, "beta": 109.08}, "sites": [["Cd", "4i", 0.2789, 0, 0.8394], ["Mn", "2a", 0, 0, 0], ["Mn", "4h", 0, 0.2585, 0.5], ["O", "4i", 0.0973, 0, 0.4013], ["O", "4i", 0.3966, 0, 0.5483], ["O", "8j", 0.1027, 0.2225, 0.8891]], "relaxed_in": "r²SCAN+U (U = 1.7 eV on Mn)", "starting_structure": "a measured one from the Crystallography Open Database"}, "ground_state": {"method": "r²SCAN+U", "program": "dft", "energy_above_hull_meV_per_atom": 0, "magnetic_order": "ferromagnetic", "kind_of_order_is_decided_in_this_method": false}, "notes_on_the_results": {"notes": ["Of the 7.60 that the ions add to the mean permittivity, 1.41 comes from the vibration at 421 cm⁻¹ (kinetic energy 78% O and 22% Mn), 0.98 from that at 191 cm⁻¹ (46% Cd, 33% O and 21% Mn) and 0.87 from that at 499 cm⁻¹ (84% O and 16% Mn). The lowest vibration that adds 0.1 or more is at 141 cm⁻¹ (53% Cd, 31% Mn and 16% O), and adds 0.36. The polar vibrations' mean frequency, weighted by what each adds and taken over inverse squares, is 282 cm⁻¹.", "The lowest optical vibration's kinetic energy is 99% Cd, and the highest one's 96% O.", "The structure's symmetry forbids piezoelectricity.", "For comparison, the crystal was relaxed again and calculated wholly in PBEsol, with a U of 3.9 eV on Mn. Its volume there is the same. Its gap on the k-mesh is then 1.26 eV. That gives a mean electronic permittivity of 6.99 and a static one of 13.9, with the lowest vibration at 124 cm⁻¹. That relaxation, and any run in PBEsol with phonons or Berry phases, count in this record's times, but not in its values.", "The remaining notes are on the crystal's structure and ground state.", "The magnetic order is undecided, since the lowest states are too close to rank with confidence.", "The gap depends on the order: in r²SCAN+U and on the same k-points, another state, with opposed spins and no net moment, has a gap that is 0.27 eV wider."]}, "run_times": {"this_property": ["r²SCAN+U finite-difference Γ-point phonons with their ground state (13 atoms, 120 k-points, spin-polarised): 3.0 min on 16 vCPUs (AMD EPYC).", "r²SCAN+U single point with Berry-phase polarisation, 8 runs (13 atoms, 150 k-points, spin-polarised): 22 to 46 s each on 4 vCPUs (AMD EPYC), summing to 4.7 min.", "r²SCAN+U single point with Berry-phase polarisation, 16 runs (13 atoms, 150 k-points, spin-polarised): 13 to 21 s each on 16 vCPUs (AMD EPYC), summing to 4.7 min.", "HSE06 single point (13 atoms, 32 k-points, spin-polarised): 21 s on 16 vCPUs (AMD EPYC).", "HSE06 DFPT permittivity and Born charges with their ground state (13 atoms, 32 k-points, further k-points of its own for the field's response, spin-polarised): 5.4 min on 16 vCPUs (AMD EPYC).", "PBEsol+U single point (13 atoms, 72 k-points, spin-polarised): 15 s on 4 vCPUs (Intel Xeon Platinum 8488C).", "PBEsol+U single point (13 atoms, 270 k-points, spin-polarised): 9 s on 16 vCPUs (AMD EPYC).", "PBEsol+U relaxation (13 atoms, 72 k-points, spin-polarised, 7 steps): 17 s on 4 vCPUs (AMD EPYC).", "PBEsol+U single point with band energies, 3 runs (13 atoms, 270 k-points, spin-polarised): from 25 s (bands at 38 k-points) to 34 s (bands at 37 k-points) on 4 vCPUs (Intel Xeon), summing to 91 s.", "PBEsol+U DFPT Γ-point phonons, permittivity and Born charges with their ground state (13 atoms, 189 k-points, further k-points of its own for the field's response, spin-polarised): 2.1 min on 16 vCPUs (AMD EPYC).", "Together these used 4.6 vCPU-hours."]}}